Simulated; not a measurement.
{"formula": "Na14Mg2S9", "space_group": "P-3", "property": "effective masses", "method": {"name": "r²SCAN without spin–orbit coupling or phonons, as the bare bands' conductivity masses, averaged over each edge's carriers at 300 K", "program": "The DFT code and BoltzTraP2 26.3.1", "known_error": "We have no test on bands as narrow as its holes', whose masses depend strongly on the functional, and whose real carriers often hop as small polarons, while in our tests the electrons' masses of 12 semiconductors were 8% off HSE06's."}, "notes": ["A carrier's mass is the harmonic mean over directions.", "The distance to the next band is the least at one k-point, among the states within 0.1 eV of the edge.", "The remaining notes are on the crystal's structure and ground state.", "The gap in r²SCAN is typically 20 to 30% too narrow, by our tests."], "structure": {"cell": {"a": 7.856, "c": 11.057}, "sites": [["Na", "2c", 0, 0, 0.2511], ["Na", "6g", 0.0308, 0.3547, 0.0903], ["Na", "6g", 0.0596, 0.6861, 0.4083], ["Mg", "2d", "1/3", "2/3", 0.7395], ["S", "1a", 0, 0, 0], ["S", "2d", "1/3", "2/3", 0.9637], ["S", "6g", 0.0515, 0.6944, 0.6632]], "relaxed_in": "r²SCAN", "starting_structure": "a calculated one from the Alexandria database"}, "values": {"electron_mass_mₑ": 0.33, "electron_masses_by_direction_mₑ": {"in the ab plane": 0.33, "along c": 0.34}, "electron_density_of_states_mass_mₑ": 0.33, "effective_density_of_conduction_states_at_300_K_per_cm3": 4.7e+18, "conduction_bottom_at": "Γ", "distance_to_the_next_conduction_band_eV": 1.36, "hole_mass_mₑ": 5.9, "hole_masses_by_direction_mₑ": {"in the ab plane": 4.5, "along c": 15}, "hole_density_of_states_mass_mₑ": 7.5, "effective_density_of_valence_states_at_300_K_per_cm3": 5.2e+20, "valence_top_at": "A", "distance_to_the_next_valence_band_eV": 0.0}, "ground_state": {"method": "r²SCAN", "program": "dft", "energy_above_hull_meV_per_atom": 0, "magnetic_order": "none"}, "notes_on_the_results": {"notes": ["Two bands meet at the valence top, to within 5 meV."]}, "run_times": {"this_property": ["r²SCAN single point with band energies, 6 runs (25 atoms, 18 k-points): from 10 s (bands at 48 k-points) to 51 s (bands at 320 k-points) on 16 vCPUs, summing to 2.7 min.", "BoltzTraP2, band interpolation and Boltzmann transport (25 atoms, 13 bands, 298 irreducible k-points): 10 s on 4 vCPUs (AMD EPYC).", "Together these used 44 vCPU-minutes."]}}